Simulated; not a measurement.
{"formula": "RbGaAl2Br8", "space_group": "R-3", "property": "orbital make-up of the electronic states", "method": {"name": "r²SCAN+rVV10, with Löwdin's projections of the states", "program": "our DFT code", "known_error": "In our tests on 61 crystals, our DFT code and VASP agreed within 0.05 eV on a centre and 1 point on a share nine times in ten, but another choice of orbitals often changes a share by 10 to 60% of itself, and typically moves a centre by 0.1 eV, or by 0.3 for an early metal's d and 0.7 for a metal's p."}, "notes": ["Our DFT code projects the states on free atoms' orbitals, made orthogonal by Löwdin's method, and our own script averages over energy, so counts and shares are approximate.", "A shell's centre is the mean energy of the middle 80% of its filled states, over all its element's atoms, and its marks are the means around their 10% and 90% points. Its count includes its share of the bonds, so a formally empty shell has one too.", "Energies are from the valence-band top, and states are counted down to −17 eV. A shell may have gaps between its marks, so its centre is a mean and needn't be a level. Weight in a distant band can pull a mark far out, and the centre too.", "The shares of the highest filled and the lowest empty state are means over any states that are degenerate with them. Those within 0.3 eV can differ, since a flatter band nearby can outweigh that state.", "The rest of the states lies in shells that aren't named, such as most elements' outer s, or in no orbital, as between the atoms. Most metals' empty p shells aren't projected on, so their neighbours' counts and shares take in part of that weight.", "These states are calculated without spin–orbit coupling, which would split Br 4p and Rb 4p.", "The remaining notes are on the crystal's structure and ground state.", "The gap of a halide in r²SCAN+rVV10 is typically 25 to 35% too narrow, by our tests."], "values": {"filled_shells": {"Rb 4p": {"electrons_per_atom": 6.0, "centre_eV": -9.82, "lower_mark_eV": -9.9, "upper_mark_eV": -9.8}, "Ga 4s": {"electrons_per_atom": 2.0, "centre_eV": -2.59, "lower_mark_eV": -4.8, "upper_mark_eV": -0.1}, "Ga 4p": {"electrons_per_atom": 0.8, "centre_eV": null, "lower_mark_eV": null, "upper_mark_eV": -1.4}, "Al 3p": {"electrons_per_atom": 1.6, "centre_eV": null, "lower_mark_eV": null, "upper_mark_eV": -2.3}, "Br 4p": {"electrons_per_atom": 5.4, "centre_eV": -1.96, "lower_mark_eV": -3.9, "upper_mark_eV": -0.9}}, "shares_within_0.3_eV_of_the_valence_band_top_percent": {"Br 4p": 61, "Ga 4s": 35, "Al 3p": 2, "the rest": 2}, "shares_within_0.3_eV_of_the_conduction_band_bottom_percent": {"Ga 4p": 56, "Br 4p": 11, "Al 3p": 3, "the rest": 30}, "shares_of_the_highest_filled_state_percent": {"Br 4p": 63, "Ga 4s": 33, "Al 3p": 1, "the rest": 3}, "shares_of_the_lowest_empty_state_percent": {"Ga 4p": 53, "Br 4p": 10, "the rest": 36}}, "structure": {"cell": {"a": 6.859, "c": 28.846}, "sites": [["Rb", "3a", 0, 0, 0], ["Ga", "3b", 0, 0, 0.5], ["Al", "6c", 0, 0, 0.255], ["Br", "6c", 0, 0, 0.3347], ["Br", "18f", -0.0039, 0.3699, 0.4378]], "relaxed_in": "r²SCAN+rVV10", "starting_structure": "a calculated one from the Alexandria database"}, "ground_state": {"method": "r²SCAN+rVV10", "program": "our DFT code", "energy_above_hull_meV_per_atom": 9, "magnetic_order": "none"}, "notes_on_the_results": {"notes": ["Part of Ga 4p lies far down, among the s bands, which pull its lower mark down to −14.4 eV, and can pull its centre too, which comes out at −4.03 eV, so neither is given as a value.", "Part of Al 3p lies far down, among the s bands, which pull its lower mark down to −14.3 eV, and can pull its centre too, which comes out at −6.84 eV, so neither is given as a value.", "The highest energy at which Rb 4p holds most of the states is −9.77 eV, and the next band begins 4.40 eV above that."]}, "run_times": {"this_property": ["Our DFT code, r²SCAN+rVV10 single point with density of states (12 atoms, 5×5×5 k-mesh, 10×10×10 k-mesh for the density of states): 17 s on 16 vCPUs (AMD EPYC)."]}}